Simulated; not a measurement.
{"formula": "Sc5Zr3N8", "space_group": "R-3m", "property": "optical response and colour of a metal", "method": {"name": "r²SCAN", "program": "dft", "known_error": "In our tests on 21 metals, its reflectance near 633 nm missed the measured one by 4 percentage points in the median, but by 19 to 28 in copper, TiN and AuAl₂, and in an earlier test by 38 in VN."}, "notes": ["The spectrum is that of independent particles, without local fields or spin–orbit coupling. The free electrons' damping isn't calculated, but taken as 0.1 eV. The transitions between bands are smeared by 0.1 eV, and their lifetimes, which would smooth peaks and dips, are left out.", "A reflectance is a flat surface's at normal incidence, and the colour is that of its mirror reflection in daylight. They and ε are means over polarisations. The film is free-standing and has that mean ε, and the sunlight is AM1.5G. The sphere is far smaller than the wavelength, and a value for a range is a mean over photon energy. The dip is the lowest clear local minimum from 390 to 750 nm, and its place is only rough.", "The lowest plasmon is taken as the first energy at which ε₁ rises through zero with an ε₂ under 2, or under 5 if that zero is sharp. The strongest peak of energy loss can lie far higher."], "structure": {"cell": {"a": 6.407, "c": 15.688}, "sites": [["Sc", "3a", 0, 0, 0], ["Sc", "3b", 0, 0, 0.5], ["Sc", "9d", 0.5, 0, 0.5], ["Zr", "9e", 0.5, 0, 0], ["N", "6c", 0, 0, 0.25], ["N", "18h", 0.1663, 0.8337, 0.5837]], "relaxed_in": "r²SCAN", "starting_structure": "a calculated one from the Alexandria database"}, "values": {"unscreened_plasma_energy_of_free_electrons_eV": 5.86, "polarisation_of_plasmon_and_onset": "none, as they are those of the mean ε", "lowest_plasmon_eV": 2.12, "interband_onset_eV": null, "width_of_clear_window_above_plasmon_eV": 0.63, "reflectance_percent": {"450 nm": 17, "550 nm": 1, "633 nm": 67, "650 nm": 74}, "permittivity_at_633_nm": {"ε1": -1.6, "ε2": 0.7}, "dip_in_reflectance": {"wavelength_nm": 550, "reflectance_percent": 1}, "interband_ε2": {"0.5 eV": 7.4, "0.75 eV": 1.4, "1 eV": 0.53, "1.25 eV": 0.32, "1.5 eV": 0.34, "2 eV": 0.23, "3 eV": 2.9, "5 eV": 5.6}, "plasmonic_quality_−ε1/ε2_at_633_nm": 2.3, "colour_CIELAB": {"L*": 47, "a*": 68, "b*": 1, "C*": 68}, "sunlight_absorbed_by_an_opaque_piece_percent": 37, "daylight_through_a_10_nm_film_percent": 94, "width_of_hyperbolic_range_eV": 0.0, "absorption_of_a_small_sphere_in_water_um2_per_um3": {"400 to 700 nm": 24, "700 to 1350 nm": 18}, "mean_interband_ε2_from_800_to_2500_nm": 1.2}, "ground_state": {"method": "r²SCAN", "program": "dft", "energy_above_hull_meV_per_atom": 3, "magnetic_order": "none"}, "notes_on_the_results": {"notes": ["The free electrons' plasma energy is 5.86 eV (5.9 across c and 5.8 along c). With the transitions between bands, the lowest plasmon lies at 2.12 eV, where the mean ε₁ rises through zero and ε₂, with the free electrons' part, is 0.56. By axis, the lowest plasmons are: 2.13 eV across c and 2.12 eV along c.", "Up to 8 eV, the mean ε₂ of the transitions between bands has a local peak of 9.1 at 7.6 eV. It is already over 1 at 0.3 eV, the lowest energy that is looked at, so no onset is given. But it falls under 1 higher up. Counting only energies below 5 eV, it stays there longest from 0.83 eV, and that stretch ends at 2.75 eV. It stays under 1 from the plasmon up to 2.75 eV, which is a clear window of 0.63 eV.", "At 633 nm, by axis, ε is −1.7 + 0.60i across c and −1.5 + 0.89i along c. Depending on the polarisation, it reflects 71% across c and 59% along c, a contrast of 12 points.", "Between 0.5 and 5 eV, a small sphere of it in water absorbs with its most prominent peak at 1.80 eV, where its cross-section for each volume is 223 μm² per μm³ and ε is −3.6 + 0.77i for the polarisation that absorbs most. The sphere's plasmon needs ε₁ near −3.5 and a small ε₂."]}, "run_times": {"this_property": ["r²SCAN single point with independent-particle optics (16 atoms, 7×7×7 k-mesh, 101 empty bands): 41 min on 4 vCPUs (AMD EPYC)."]}}